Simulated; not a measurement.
{"formula": "Mg2GeO4", "space_group": "Fd-3m", "property": "Seebeck coefficient against doping and temperature", "of": {"carriers": "electrons"}, "method": {"name": "Boltzmann equation at a constant relaxation time, on r²SCAN's bands with spin–orbit coupling", "program": "The DFT code and BoltzTraP2 26.3.1", "known_error": "In our only tests with gaps over 1 eV in r²SCAN, on three oxides and TiCoSb, whose gaps reach 2.2 eV, it fell short of all 14 measured coefficients, typically by a third."}, "notes": ["BoltzTraP2 interpolated the bands from 61 k-points that symmetry leaves distinct, and misses further points near the edges by about 2 meV.", "Each mass is that of one parabolic band with as many electrons and the same conductivity or Seebeck coefficient.", "While one sign of carrier conducts, the coefficient depends on how the relaxation time changes with energy, and not on its length. The second set of values has scattering in proportion to the density of states, which in doped crystals missed measurements by more, nearly always falling short, and sometimes had the wrong sign.", "The highest power factor is sought among the dopings of 10¹⁷ to 10²¹ per cm³ that give the coefficient the carriers' own sign, and leave the Fermi level within 0.5 eV of the gap.", "Doping only moves the Fermi level in the static crystal's bands, which is crude at 10²¹ per cm³. Phonon drag and polarons are left out, and whether the crystal can be so doped or so heated isn't calculated.", "The remaining notes are on the crystal's structure and ground state.", "The measured crystal that matches it was made under high pressure, and may be only metastable at normal pressure.", "The gap in r²SCAN is typically 20 to 30% too narrow, by our tests."], "caution": "Some of these results are doubtful; see the notes after them.", "values": {"net_doping_per_cm3": [1e+18, 1e+19, 1e+20, 1e+21], "seebeck_coefficient_microvolt_per_K": {"300 K": [-359, -174, -50, null], "600 K": [-450, -256, -95, null], "900 K": [-504, -308, -132, null]}, "seebeck_coefficient_with_scattering_by_density_of_states_microvolt_per_K": {"300 K": [-310, -133, -29, null], "600 K": [-400, -209, -61, null], "900 K": [-452, -257, -90, null]}, "conductivity_over_relaxation_time_1e18_per_ohm_m_s": {"300 K": [0.078, 0.78, 7.2, null], "600 K": [0.076, 0.75, 7.1, null], "900 K": [0.073, 0.73, 6.9, null]}, "fermi_level_above_the_conduction_band_bottom_eV": {"300 K": [-0.04, 0.03, 0.21, null], "600 K": [-0.14, -0.01, 0.2, null], "900 K": [-0.26, -0.07, 0.18, null]}, "conductivity_mass_in_electron_masses": {"300 K": [0.36, 0.36, 0.39, null], "600 K": [0.37, 0.37, 0.4, null], "900 K": [0.39, 0.39, 0.41, null]}, "seebeck_mass_in_electron_masses": {"300 K": [0.35, 0.35, 0.36, null], "600 K": [0.36, 0.36, 0.37, null], "900 K": [0.36, 0.36, 0.37, null]}, "highest_power_factor_over_relaxation_time_1e10_W_per_m_K2_s": {"300 K": 2.4, "600 K": 6.8, "900 K": 12}, "doping_at_that_power_factor_per_cm3": {"300 K": 2e+19, "600 K": 5e+19, "900 K": 1e+20}, "seebeck_coefficient_at_that_power_factor_microvolt_per_K": {"300 K": -129, "600 K": -136, "900 K": -135}, "gap_of_these_bands_eV": 4.11}, "structure": {"origin_choice": 2, "cell": {"a": 8.248}, "sites": [["Mg", "16c", 0, 0, 0], ["Ge", "8b", 0.375, 0.375, 0.375], ["O", "32e", 0.2502, 0.2502, 0.2502]], "relaxed_in": "r²SCAN", "starting_structure": "a measured one from the Crystallography Open Database"}, "ground_state": {"method": "r²SCAN", "program": "dft", "energy_above_hull_meV_per_atom": 0, "magnetic_order": "none"}, "notes_on_the_results": {"notes": ["The bands have a gap of 4.11 eV, against a gap of 4.12 eV without spin–orbit coupling.", "Within 0.3 eV of their bottom, the conduction bands have minima at Γ (one valley).", "A null Seebeck coefficient at one doping is where the Fermi level would lie over 0.5 eV beyond the gap, which wasn't calculated.", "The remaining notes are on the crystal's structure and ground state.", "Learned potentials relaxed some other structures of this formula and put them higher, and DFT didn't calculate them, so one may still be lower."]}, "run_times": {"this_property": ["r²SCAN+SOC single point with band energies, 2 runs (14 atoms, 4×4×4 k-mesh): 8 s (bands at 20 k-points) and 26 s (bands at 55 k-points) on 16 vCPUs (AMD EPYC).", "r²SCAN+SOC single point with band energies (14 atoms, 4×4×4 k-mesh, bands at 10 k-points): 23 s on 4 vCPUs (AMD EPYC).", "BoltzTraP2, band interpolation and Boltzmann transport (14 atoms, 12 bands, 61 irreducible k-points): 10 s on 4 vCPUs (Intel Xeon).", "BoltzTraP2, band interpolation and search for valleys (14 atoms, 12 bands, 61 irreducible k-points): 4 s on 4 vCPUs (Intel Xeon).", "Together these used 12 vCPU-minutes."]}}